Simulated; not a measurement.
{"formula": "La2ZnPtO6", "space_group": "P2_1/c", "property": "Seebeck coefficient against doping and temperature", "of": {"carriers": "electrons"}, "method": {"name": "Boltzmann equation at a constant relaxation time, on HSE06's bands with spin–orbit coupling, as our own script fitted them to its levels and r²SCAN's", "program": "The DFT code and BoltzTraP2 26.3.1"}, "notes": ["BoltzTraP2 interpolated the bands from 137 k-points that symmetry leaves distinct, and misses further points near the edges by about 1 meV.", "Each mass is that of one parabolic band with as many electrons and the same conductivity or Seebeck coefficient.", "The values without an axis are for grains of all orientations side by side. In so low a symmetry the axes are the conductivity's principal ones, which are found anew at each doping and temperature.", "While one sign of carrier conducts, the coefficient depends on how the relaxation time changes with energy, and not on its length. The second set of values has scattering in proportion to the density of states, which in doped crystals missed measurements by more, nearly always falling short, and sometimes had the wrong sign.", "The highest power factor is sought among the dopings of 10¹⁷ to 10²¹ per cm³ that give the coefficient the carriers' own sign, and leave the Fermi level within 0.5 eV of the gap.", "Doping only moves the Fermi level in the static crystal's bands, which is crude at 10²¹ per cm³. Phonon drag and polarons are left out, and whether the crystal can be so doped or so heated isn't calculated.", "The remaining notes are on the crystal's structure and ground state.", "The gap of an oxide of Zn, Cd, In or tetravalent Sn in r²SCAN is often half the real one."], "caution": "Some of these results are doubtful; see the notes after them.", "structure": {"cell": {"a": 5.591, "b": 5.7, "c": 9.703, "beta": 125.19}, "sites": [["La", "4e", 0.2607, 0.0494, 0.7495], ["Zn", "2a", 0, 0, 0], ["Pt", "2d", 0.5, 0, 0.5], ["O", "4e", 0.1648, 0.0213, 0.2525], ["O", "4e", 0.2553, 0.7037, 0.0464], ["O", "4e", 0.3462, 0.2106, 0.0475]], "relaxed_in": "r²SCAN", "starting_structure": "a calculated one from the Open Quantum Materials Database"}, "values": {"net_doping_per_cm3": [1e+18, 1e+19, 1e+20, 1e+21], "seebeck_coefficient_microvolt_per_K": {"300 K": [-595, -397, -208, -66], "600 K": [-686, -487, -292, -118], "900 K": [-734, -536, -339, -152]}, "seebeck_coefficient_with_scattering_by_density_of_states_microvolt_per_K": {"300 K": [-533, -337, -160, -39], "600 K": [-631, -433, -240, -76], "900 K": [-682, -484, -288, -107]}, "seebeck_coefficient_by_axis_microvolt_per_K": {"best conducting": {"300 K": [-595, -398, -208, -66], "600 K": [-686, -488, -293, -118], "900 K": [-735, -537, -340, -153]}, "second": {"300 K": [-596, -398, -208, -66], "600 K": [-687, -488, -293, -120], "900 K": [-736, -537, -340, -153]}, "third": {"300 K": [-593, -395, -206, -65], "600 K": [-683, -485, -290, -116], "900 K": [-731, -533, -336, -149]}}, "conductivity_over_relaxation_time_1e18_per_ohm_m_s": {"300 K": [0.026, 0.26, 2.6, 24], "600 K": [0.025, 0.25, 2.4, 23], "900 K": [0.023, 0.23, 2.3, 21]}, "conductivity_over_relaxation_time_by_axis_1e18_per_ohm_m_s": {"best conducting": {"300 K": [0.028, 0.28, 2.8, 26], "600 K": [0.027, 0.27, 2.6, 25], "900 K": [0.025, 0.25, 2.5, 23]}, "second": {"300 K": [0.026, 0.26, 2.6, 25], "600 K": [0.025, 0.25, 2.5, 24], "900 K": [0.024, 0.24, 2.4, 22]}, "third": {"300 K": [0.023, 0.23, 2.3, 21], "600 K": [0.022, 0.22, 2.2, 20], "900 K": [0.02, 0.2, 2.0, 18]}}, "fermi_level_above_the_conduction_band_bottom_eV": {"300 K": [-0.11, -0.05, 0.02, 0.16], "600 K": [-0.28, -0.16, -0.03, 0.14], "900 K": [-0.47, -0.29, -0.11, 0.12]}, "conductivity_mass_in_electron_masses": {"300 K": [1.1, 1.1, 1.1, 1.2], "600 K": [1.1, 1.1, 1.2, 1.2], "900 K": [1.2, 1.2, 1.2, 1.3]}, "seebeck_mass_in_electron_masses": {"300 K": [2.2, 2.2, 2.2, 2.3], "600 K": [2.2, 2.2, 2.2, 2.2], "900 K": [2.1, 2.1, 2.1, 2.1]}, "highest_power_factor_over_relaxation_time_1e10_W_per_m_K2_s": {"300 K": 13, "600 K": 33, "900 K": 49}, "doping_at_that_power_factor_per_cm3": {"300 K": 3e+20, "600 K": 7e+20, "900 K": 9e+20}, "seebeck_coefficient_at_that_power_factor_microvolt_per_K": {"300 K": -133, "600 K": -146, "900 K": -164}, "gap_of_these_bands_eV": 3.27}, "ground_state": {"method": "r²SCAN", "program": "dft", "energy_above_hull_meV_per_atom": 0, "magnetic_order": "none"}, "notes_on_the_results": {"notes": ["The bands are r²SCAN's, corrected by a fit to HSE06's own levels at 38 k-points. Near the edges the fit misses a point that is left out of it by about 1 meV, on average.", "The bands have a gap of 3.27 eV, against a gap of 2.00 eV in r²SCAN with spin–orbit coupling. HSE06 places f bands only roughly, so these results would be unreliable if the narrow f bands of La lay near a band edge, which this calculation doesn't tell.", "Within 0.3 eV of their bottom, the conduction bands have minima at the zone-boundary point k = (0.5, 0.5, −0.5) (one valley, shared by 2 bands) and at Γ (one valley, 0.01 eV higher). Here k is in the reciprocal axes of the conventional cell. Valleys with a barrier of under 15 meV between them count as one."], "on_the_method": {"known_error": "In our only tests with gaps over 1 eV in r²SCAN, on three oxides and TiCoSb, whose gaps reach 2.2 eV, it fell short of all 14 measured coefficients, typically by a third."}}, "run_times": {"this_property": ["r²SCAN+SOC single point with band energies, 4 runs (20 atoms, 36 k-points): from 23 s (bands at 8 k-points) to 74 s (bands at 60 k-points) on 16 vCPUs (AMD EPYC), summing to 3.6 min.", "Gaussian-process model of a hybrid's correction to the bands, 3 runs: 2 to 3 s each on 4 vCPUs (AMD EPYC), summing to 7 s.", "HSE06+SOC single point with band energies, 3 runs (20 atoms, 18 k-points, light settings): from 1.8 min (bands at 9 k-points) to 2.1 min (bands at 12 k-points) on 32 vCPUs (AMD EPYC), summing to 5.7 min.", "BoltzTraP2, band interpolation and Boltzmann transport (20 atoms, 10 bands, 137 irreducible k-points): 6 s on 4 vCPUs (AMD EPYC).", "BoltzTraP2, band interpolation and search for valleys (20 atoms, 10 bands, 137 irreducible k-points): 3 s on 4 vCPUs (AMD EPYC).", "Together these used 4.0 vCPU-hours."]}}